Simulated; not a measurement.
{"material": "amorphous AlN on Ge₇Sn", "family": "amorphous insulators on silicon, germanium and other cubic channels", "design": {"channel": "Ge7Sn", "host": "Al", "guest": null, "share": 0.2, "nitrogen": 1}, "what": "one periodic stack of amorphous AlN and Ge₇Sn(001), with two interfaces", "formula": "Al95Sn12Ge76N105O", "method": "A stack is periodic, with two abrupt interfaces on Ge₇Sn(001), and has no native oxide, interlayer, hydrogen or fixed charge. The insulator has just enough extra anions to take the electrons of the faces' cut bonds. The channel is an unstrained, ordered cell of eight atoms, and not a random alloy. The insulator was melted and quenched between the faces by the learned potential PET-MAD, with every mass set to 25 u, under restraints that keep the channel whole, its back bonds free of anions, the anions apart and the film unpolarised. Then r²SCAN relaxed it for up to about eight steps at one k-point, with the channel's inner planes held, and lined up the two sides by the potentials at their atoms. The insulator's edges are medians over 6 cells of the glass alone, which PET-MAD quenched and r²SCAN relaxed. They are from PBE0 with 1/ε∞ of exact exchange, in one snapshot of PET-MAD's zero-point and 300 K vibrations. The channel's edges are HSE06's at r²SCAN's lattice, with the valence edge raised as spin–orbit coupling raises r²SCAN's. The code is our DFT code, but for the channel's lattice and spin–orbit shift and the glass's ε∞, which are VASP's.", "check_against_measurements": {"summary": "This method failed its check, against internal photoemission from one group on 12 channels and photoemission from seven groups on silicon. Between channels, a change in the insulator's conduction edge over the channel's valence edge was 0.68 eV off (root mean square), where 0.5 was allowed and predicting no change gives 0.70. A change of insulator was 0.69 eV off for electrons, against 0.64, and 0.87 for holes, against 0.92. Without silica, both were about twice as far off as predicting no change. Against internal photoemission, the conduction edges of insulators other than silica lay 0.5 eV too low on silicon, on average, and 0.5 eV too high on germanium. Barriers for holes were 0.7 eV too high on average, and Al₂O₃'s and HfO₂'s on silicon 0.9 to 2.3 eV too high. Nine of the alloy channels weren't compared, SiGe among them. The channel's gap, which the barrier for electrons subtracts, is unchecked, as are the density, the permittivity and the bonds.", "properties": {}}, "caveats": ["The potential feels no long-range field, and it sets where the ions near the interface end up, and so the interface's dipole. Melting eight pairs again in r²SCAN moved their mean barriers by up to 0.7 eV, and the standard errors leave that out.", "A stack has a gap if r²SCAN gives it over 0.3 eV at its one k-point. The others are averaged in, and the mean is unsound if they are the majority.", "By our own rule, a cell is partly crystallised if its cations' strongest Bragg peak is over half a perfect crystal's. Glassy ones have 0.15 to 0.4 of it, and some lie between.", "The hybrid's gaps of these glasses can miss those of real films by about 2 eV either way. Silica's is 9.9 eV against a measured 8.9 (Afanas'ev and Stesmans, 2000)."], "caution": "Some of these results are doubtful; see the notes after them.", "this_stack": {"electron_barrier_ev": null, "hole_barrier_ev": null, "r2scan_gap_at_one_k_point_ev": 0.043}, "mean_of_all_stacks": {"electron_barrier_ev": null, "hole_barrier_ev": null, "percent_with_a_gap": 0.0}, "partly_crystallised": false, "strongest_bragg_peak_of_the_cations": 0.173, "mean_atom_of_the_channel_faces": {"bonds_to_insulator_anions": 1.812, "bonds_to_insulator_cations": 0.25, "bonds_along_the_face": 0.125, "share_with_under_four_bonds": 0.062}, "largest_force_left_ev_angstrom": 0.05, "quench_ps": 13.8, "structure_from_learned_potential": {"lattice_angstrom": [[11.592, 0.0, 0.0], [0.0, 11.592, 0.0], [0.0, 0.0, 35.516]], "sites_fractional": [["Ge", 0.9967, 0.9705, 0.4171], ["Ge", 0.2793, 0.2827, 0.416], ["Ge", 0.101, 0.5713, 0.4209], ["Ge", 0.2607, 0.7944, 0.3985], ["Ge", 0.5026, 0.9619, 0.4053], ["Ge", 0.6583, 0.2124, 0.4148], ["Ge", 0.4746, 0.4957, 0.4154], ["Ge", 0.7815, 0.7867, 0.4013], ["Ge", 0.149, 0.3985, 0.3729], ["Sn", 0.3896, 0.1325, 0.3723], ["Ge", 0.1166, 0.8944, 0.362], ["Sn", 0.3826, 0.6378, 0.3659], ["Ge", 0.6164, 0.382, 0.3723], ["Sn", 0.8726, 0.1407, 0.3825], ["Ge", 0.6422, 0.885, 0.3603], ["Sn", 0.9034, 0.6146, 0.3749], ["Ge", 0.0075, 0.2629, 0.3331], ["Ge", 0.2533, 0.0095, 0.3262], ["Ge", 0.005, 0.7523, 0.326], ["Ge", 0.2555, 0.5034, 0.3249], ["Ge", 0.507, 0.2614, 0.3263], ["Ge", 0.7651, 0.0181, 0.3268], ["Ge", 0.5157, 0.7599, 0.3239], ["Ge", 0.752, 0.4986, 0.3303], ["Ge", 0.125, 0.125, 0.2869], ["Ge", 0.375, 0.375, 0.2869], ["Ge", 0.125, 0.625, 0.2869], ["Ge", 0.375, 0.875, 0.2869], ["Ge", 0.625, 0.125, 0.2869], ["Ge", 0.875, 0.375, 0.2869], ["Ge", 0.625, 0.625, 0.2869], ["Ge", 0.875, 0.875, 0.2869], ["Ge", 0.0041, 0.9959, 0.2475], ["Ge", 0.2459, 0.2541, 0.2475], ["Ge", 0.0041, 0.4959, 0.2475], ["Ge", 0.2459, 0.7541, 0.2475], ["Ge", 0.5041, 0.9959, 0.2475], ["Ge", 0.7459, 0.2541, 0.2475], ["Ge", 0.5041, 0.4959, 0.2475], ["Ge", 0.7459, 0.7541, 0.2475], ["Ge", 0.125, 0.375, 0.2053], ["Sn", 0.375, 0.125, 0.2053], ["Ge", 0.125, 0.875, 0.2053], ["Sn", 0.375, 0.625, 0.2053], ["Ge", 0.625, 0.375, 0.2053], ["Sn", 0.875, 0.125, 0.2053], ["Ge", 0.625, 0.875, 0.2053], ["Sn", 0.875, 0.625, 0.2053], ["Ge", 0.0041, 0.2541, 0.1632], ["Ge", 0.2459, 0.9959, 0.1632], ["Ge", 0.0041, 0.7541, 0.1632], ["Ge", 0.2459, 0.4959, 0.1632], ["Ge", 0.5041, 0.2541, 0.1632], ["Ge", 0.7459, 0.9959, 0.1632], ["Ge", 0.5041, 0.7541, 0.1632], ["Ge", 0.7459, 0.4959, 0.1632], ["Ge", 0.125, 0.125, 0.1237], ["Ge", 0.375, 0.375, 0.1237], ["Ge", 0.125, 0.625, 0.1237], ["Ge", 0.375, 0.875, 0.1237], ["Ge", 0.625, 0.125, 0.1237], ["Ge", 0.875, 0.375, 0.1237], ["Ge", 0.625, 0.625, 0.1237], ["Ge", 0.875, 0.875, 0.1237], ["Ge", 0.0029, 0.9931, 0.0841], ["Ge", 0.2424, 0.2639, 0.0832], ["Ge", 0.9977, 0.5028, 0.0817], ["Ge", 0.2491, 0.7521, 0.0815], ["Ge", 0.4976, 0.9991, 0.0859], ["Ge", 0.7548, 0.2487, 0.0826], ["Ge", 0.5082, 0.4871, 0.0851], ["Ge", 0.7587, 0.7491, 0.0807], ["Ge", 0.1211, 0.3836, 0.0392], ["Sn", 0.3731, 0.1329, 0.0425], ["Ge", 0.1261, 0.8854, 0.04], ["Sn", 0.3745, 0.602, 0.0402], ["Ge", 0.6233, 0.363, 0.0417], ["Sn", 0.8726, 0.1095, 0.0376], ["Ge", 0.6242, 0.8807, 0.0467], ["Sn", 0.8812, 0.6205, 0.0285], ["Ge", 0.0252, 0.2302, 0.9996], ["Ge", 0.2275, 0.0341, 0.9964], ["Ge", 0.0494, 0.7476, 0.9896], ["Ge", 0.2222, 0.5159, 0.9885], ["Ge", 0.5446, 0.2065, 0.0004], ["Ge", 0.6814, 0.0359, 0.0016], ["Ge", 0.5322, 0.7308, 0.0085], ["Ge", 0.7014, 0.5022, 0.9947], ["Al", 0.388, 0.3398, 0.5506], ["Al", 0.5405, 0.097, 0.4827], ["N", 0.8502, 0.4189, 0.6921], ["Al", 0.7164, 0.5811, 0.8181], ["N", 0.0491, 0.0588, 0.7592], ["Al", 0.9299, 0.1306, 0.6321], ["Al", 0.9506, 0.1428, 0.7866], ["N", 0.4432, 0.3955, 0.898], ["O", 0.0051, 0.6379, 0.6879], ["N", 0.4173, 0.2826, 0.8236], ["Al", 0.0593, 0.2924, 0.8517], ["N", 0.1434, 0.1651, 0.8295], ["N", 0.2041, 0.1097, 0.6918], ["N", 0.6088, 0.2423, 0.4648], ["N", 0.6261, 0.9085, 0.6683], ["Al", 0.8263, 0.0484, 0.6907], ["N", 0.2842, 0.7508, 0.915], ["Al", 0.3867, 0.1641, 0.6155], ["Al", 0.7415, 0.7666, 0.8649], ["Al", 0.4643, 0.9447, 0.6675], ["Al", 0.513, 0.3695, 0.4758], ["N", 0.1322, 0.1385, 0.9722], ["N", 0.934, 0.2952, 0.9633], ["Al", 0.0413, 0.3828, 0.9302], ["Al", 0.6102, 0.76, 0.6948], ["Al", 0.8175, 0.2441, 0.8537], ["Al", 0.2433, 0.6601, 0.4825], ["N", 0.4774, 0.0668, 0.7028], ["N", 0.4131, 0.5228, 0.6665], ["Al", 0.1125, 0.8447, 0.4781], ["Al", 0.5238, 0.6301, 0.8521], ["Al", 0.9068, 0.3649, 0.5786], ["N", 0.7307, 0.0757, 0.7286], ["N", 0.0487, 0.2424, 0.9017], ["Al", 0.5126, 0.2296, 0.7113], ["N", 0.5632, 0.521, 0.4609], ["Al", 0.0234, 0.9099, 0.912], ["Al", 0.7069, 0.5893, 0.4573], ["Al", 0.4875, 0.9452, 0.9491], ["N", 0.4574, 0.908, 0.8981], ["Al", 0.2318, 0.2689, 0.6879], ["Al", 0.325, 0.0579, 0.7239], ["Al", 0.5801, 0.4967, 0.6634], ["N", 0.2355, 0.3719, 0.5303], ["N", 0.694, 0.4759, 0.942], ["Al", 0.4499, 0.2354, 0.9071], ["N", 0.7294, 0.4866, 0.7717], ["N", 0.6217, 0.6013, 0.5403], ["N", 0.9885, 0.5193, 0.5474], ["Al", 0.1237, 0.4488, 0.5601], ["N", 0.4632, 0.7919, 0.9669], ["Al", 0.5589, 0.0283, 0.5693], ["N", 0.0687, 0.0456, 0.6121], ["N", 0.4165, 0.9473, 0.5568], ["N", 0.0515, 0.7788, 0.9397], ["Al", 0.9897, 0.7313, 0.8464], ["Al", 0.9897, 0.9049, 0.6285], ["Al", 0.5764, 0.4783, 0.904], ["N", 0.1584, 0.9967, 0.8994], ["N", 0.5484, 0.6385, 0.9045], ["N", 0.7427, 0.8419, 0.5083], ["Al", 0.0474, 0.0346, 0.5603], ["N", 0.315, 0.9556, 0.9611], ["Al", 0.6906, 0.755, 0.5516], ["Al", 0.6663, 0.2644, 0.5218], ["Al", 0.3537, 0.8831, 0.5982], ["N", 0.1025, 0.9851, 0.4547], ["N", 0.4476, 0.7844, 0.6851], ["N", 0.1878, 0.2498, 0.4564], ["Al", 0.735, 0.5021, 0.7171], ["Al", 0.5881, 0.4596, 0.5685], ["N", 0.7659, 0.3792, 0.5462], ["Al", 0.186, 0.0129, 0.6505], ["Al", 0.3674, 0.6017, 0.7893], ["Al", 0.3423, 0.4438, 0.6267], ["Al", 0.2077, 0.5586, 0.8381], ["N", 0.8937, 0.8565, 0.4316], ["N", 0.5289, 0.3502, 0.527], ["Al", 0.5625, 0.8269, 0.7947], ["N", 0.1851, 0.4737, 0.9385], ["Al", 0.8029, 0.4031, 0.6417], ["Al", 0.7615, 0.9723, 0.5382], ["N", 0.8485, 0.9844, 0.6416], ["N", 0.2305, 0.94, 0.8157], ["N", 0.9928, 0.8855, 0.8569], ["N", 0.7111, 0.2519, 0.8144], ["N", 0.7203, 0.9325, 0.868], ["Al", 0.4459, 0.7485, 0.9152], ["N", 0.1601, 0.0931, 0.5295], ["N", 0.3762, 0.8755, 0.4205], ["Al", 0.7171, 0.1908, 0.7639], ["Al", 0.7854, 0.5461, 0.534], ["Al", 0.0961, 0.7529, 0.6825], ["N", 0.2194, 0.7131, 0.6566], ["N", 0.3215, 0.1273, 0.771], ["Al", 0.3741, 0.9897, 0.794], ["Al", 0.5064, 0.6239, 0.5027], ["N", 0.8524, 0.6457, 0.8424], ["N", 0.2568, 0.8219, 0.4971], ["N", 0.6106, 0.4872, 0.8486], ["N", 0.1984, 0.6763, 0.9894], ["Al", 0.6238, 0.8413, 0.4735], ["N", 0.0861, 0.3605, 0.6796], ["Al", 0.5616, 0.1971, 0.8259], ["N", 0.8281, 0.6847, 0.5643], ["Al", 0.2976, 0.7873, 0.9671], ["N", 0.8377, 0.5865, 0.4843], ["Al", 0.3864, 0.901, 0.4715], ["N", 0.6502, 0.0011, 0.9497], ["Al", 0.9848, 0.4966, 0.6734], ["N", 0.6452, 0.0973, 0.528], ["Al", 0.2581, 0.8006, 0.7881], ["Al", 0.2926, 0.9165, 0.9072], ["N", 0.3419, 0.9947, 0.6341], ["N", 0.5594, 0.2435, 0.7619], ["Al", 0.1786, 0.0802, 0.7867], ["Al", 0.1853, 0.2335, 0.5544], ["N", 0.9154, 0.9586, 0.5525], ["Al", 0.8677, 0.9925, 0.861], ["N", 0.3128, 0.9117, 0.7456], ["Al", 0.3347, 0.5786, 0.5663], ["Al", 0.431, 0.8134, 0.7368], ["N", 0.5206, 0.979, 0.813], ["N", 0.7677, 0.7612, 0.9167], ["Al", 0.4559, 0.4239, 0.8453], ["N", 0.0854, 0.6223, 0.8677], ["Al", 0.3707, 0.7904, 0.5325], ["N", 0.339, 0.194, 0.567], ["N", 0.5557, 0.1433, 0.8769], ["N", 0.9037, 0.1205, 0.8349], ["Al", 0.9403, 0.5217, 0.8659], ["N", 0.3177, 0.7383, 0.5818], ["Al", 0.1208, 0.996, 0.849], ["Al", 0.7612, 0.9165, 0.9214], ["N", 0.2937, 0.2229, 0.9002], ["Al", 0.3938, 0.2689, 0.7713], ["N", 0.3794, 0.5647, 0.8406], ["N", 0.2054, 0.5248, 0.599], ["N", 0.6957, 0.7349, 0.4411], ["N", 0.5863, 0.392, 0.7053], ["Al", 0.852, 0.7711, 0.4767], ["N", 0.6324, 0.7217, 0.8271], ["N", 0.6643, 0.6136, 0.6871], ["N", 0.2859, 0.2943, 0.6372], ["Al", 0.6123, 0.9819, 0.7193], ["N", 0.5348, 0.2151, 0.9503], ["N", 0.5714, 0.9755, 0.4514], ["Al", 0.9201, 0.1711, 0.9244], ["Al", 0.1289, 0.3485, 0.6288], ["Al", 0.2744, 0.2489, 0.8467], ["N", 0.3598, 0.2992, 0.7172], ["N", 0.0302, 0.7589, 0.5988], ["N", 0.4925, 0.7851, 0.4963], ["Al", 0.5611, 0.9829, 0.8636], ["N", 0.3745, 0.3922, 0.4443], ["Al", 0.3271, 0.0643, 0.536], ["N", 0.6652, 0.9038, 0.5786], ["N", 0.6472, 0.4146, 0.6219], ["Al", 0.0634, 0.0502, 0.7092], ["Al", 0.6795, 0.6531, 0.9366], ["Al", 0.6653, 0.253, 0.612], ["N", 0.7818, 0.2384, 0.9059], ["Al", 0.7097, 0.9298, 0.6269], ["N", 0.3692, 0.0635, 0.4856], ["Al", 0.6503, 0.1523, 0.9199], ["Al", 0.4239, 0.444, 0.7138], ["N", 0.3525, 0.6046, 0.5156], ["N", 0.8775, 0.2614, 0.7582], ["N", 0.1815, 0.709, 0.4348], ["Al", 0.8242, 0.3674, 0.7939], ["N", 0.2097, 0.6478, 0.7933], ["N", 0.9486, 0.146, 0.685], ["Al", 0.9934, 0.5878, 0.5004], ["Al", 0.2798, 0.3915, 0.9028], ["Al", 0.9364, 0.2897, 0.7087], ["Al", 0.9453, 0.7993, 0.5515], ["N", 0.6501, 0.6497, 0.9883], ["N", 0.441, 0.4822, 0.7635], ["N", 0.0665, 0.3067, 0.5823], ["N", 0.0003, 0.7552, 0.5023], ["N", 0.9295, 0.4753, 0.9135], ["Al", 0.1453, 0.6648, 0.9152], ["Al", 0.5845, 0.4094, 0.7628], ["Al", 0.1947, 0.1014, 0.4758], ["N", 0.4193, 0.7509, 0.7843], ["N", 0.9267, 0.4836, 0.6214], ["N", 0.9195, 0.3768, 0.837], ["Al", 0.1675, 0.147, 0.9191], ["Al", 0.3583, 0.6713, 0.6689], ["N", 0.1966, 0.3961, 0.8544], ["Al", 0.2165, 0.3906, 0.4797], ["N", 0.4294, 0.4617, 0.5838], ["N", 0.0716, 0.9094, 0.6758], ["N", 0.1255, 0.5283, 0.4729], ["Al", 0.8199, 0.3805, 0.9316], ["N", 0.5506, 0.1448, 0.6081], ["Al", 0.1787, 0.689, 0.6087], ["N", 0.5946, 0.8409, 0.7422], ["N", 0.8984, 0.0104, 0.9179], ["N", 0.829, 0.2519, 0.6159], ["Al", 0.9422, 0.6124, 0.5912]]}, "structure_after_r2scan": {"lattice_angstrom": [[11.592, 0.0, 0.0], [0.0, 11.592, 0.0], [0.0, 0.0, 35.516]], "sites_fractional": [["Ge", 0.9851, 0.9632, 0.419], ["Ge", 0.2736, 0.2713, 0.4173], ["Ge", 0.0906, 0.5612, 0.4216], ["Ge", 0.2498, 0.7862, 0.3998], ["Ge", 0.4937, 0.9515, 0.4068], ["Ge", 0.65, 0.2024, 0.417], ["Ge", 0.4638, 0.4868, 0.4168], ["Ge", 0.7722, 0.7796, 0.4027], ["Ge", 0.1465, 0.3905, 0.3734], ["Sn", 0.3851, 0.1255, 0.3723], ["Ge", 0.1094, 0.8906, 0.3626], ["Sn", 0.3766, 0.633, 0.367], ["Ge", 0.6122, 0.3759, 0.3743], ["Sn", 0.8661, 0.1379, 0.3832], ["Ge", 0.6356, 0.8793, 0.3608], ["Sn", 0.8963, 0.6105, 0.3744], ["Ge", 0.0031, 0.259, 0.3334], ["Ge", 0.2481, 0.0047, 0.3268], ["Ge", 0.0016, 0.7492, 0.3262], ["Ge", 0.2514, 0.4991, 0.3255], ["Ge", 0.5045, 0.2575, 0.3273], ["Ge", 0.7597, 0.0136, 0.3276], ["Ge", 0.5105, 0.755, 0.3246], ["Ge", 0.7459, 0.4934, 0.3306], ["Ge", 0.125, 0.125, 0.2869], ["Ge", 0.375, 0.375, 0.2869], ["Ge", 0.125, 0.625, 0.2869], ["Ge", 0.375, 0.875, 0.2869], ["Ge", 0.625, 0.125, 0.2869], ["Ge", 0.875, 0.375, 0.2869], ["Ge", 0.625, 0.625, 0.2869], ["Ge", 0.875, 0.875, 0.2869], ["Ge", 0.0041, 0.9959, 0.2475], ["Ge", 0.2459, 0.2541, 0.2475], ["Ge", 0.0041, 0.4959, 0.2475], ["Ge", 0.2459, 0.7541, 0.2475], ["Ge", 0.5041, 0.9959, 0.2475], ["Ge", 0.7459, 0.2541, 0.2475], ["Ge", 0.5041, 0.4959, 0.2475], ["Ge", 0.7459, 0.7541, 0.2475], ["Ge", 0.125, 0.375, 0.2053], ["Sn", 0.375, 0.125, 0.2053], ["Ge", 0.125, 0.875, 0.2053], ["Sn", 0.375, 0.625, 0.2053], ["Ge", 0.625, 0.375, 0.2053], ["Sn", 0.875, 0.125, 0.2053], ["Ge", 0.625, 0.875, 0.2053], ["Sn", 0.875, 0.625, 0.2053], ["Ge", 0.0041, 0.2541, 0.1632], ["Ge", 0.2459, 0.9959, 0.1632], ["Ge", 0.0041, 0.7541, 0.1632], ["Ge", 0.2459, 0.4959, 0.1632], ["Ge", 0.5041, 0.2541, 0.1632], ["Ge", 0.7459, 0.9959, 0.1632], ["Ge", 0.5041, 0.7541, 0.1632], ["Ge", 0.7459, 0.4959, 0.1632], ["Ge", 0.125, 0.125, 0.1237], ["Ge", 0.375, 0.375, 0.1237], ["Ge", 0.125, 0.625, 0.1237], ["Ge", 0.375, 0.875, 0.1237], ["Ge", 0.625, 0.125, 0.1237], ["Ge", 0.875, 0.375, 0.1237], ["Ge", 0.625, 0.625, 0.1237], ["Ge", 0.875, 0.875, 0.1237], ["Ge", 0.0007, 0.9931, 0.0843], ["Ge", 0.2419, 0.2626, 0.0837], ["Ge", 0.9974, 0.5002, 0.082], ["Ge", 0.2466, 0.752, 0.0821], ["Ge", 0.4958, 0.9995, 0.0861], ["Ge", 0.7528, 0.2489, 0.0832], ["Ge", 0.5064, 0.4868, 0.0849], ["Ge", 0.7557, 0.7488, 0.081], ["Ge", 0.1152, 0.3755, 0.0399], ["Sn", 0.3661, 0.1285, 0.0425], ["Ge", 0.1194, 0.8799, 0.0407], ["Sn", 0.3657, 0.5991, 0.0414], ["Ge", 0.6181, 0.3576, 0.0425], ["Sn", 0.8634, 0.1045, 0.0384], ["Ge", 0.6171, 0.876, 0.0472], ["Sn", 0.8752, 0.6157, 0.0301], ["Ge", 0.0136, 0.2237, 0.0006], ["Ge", 0.2178, 0.0281, 0.9981], ["Ge", 0.0384, 0.7405, 0.9916], ["Ge", 0.2125, 0.5086, 0.9899], ["Ge", 0.5346, 0.2033, 0.0011], ["Ge", 0.6701, 0.0319, 0.0024], ["Ge", 0.5227, 0.7259, 0.0099], ["Ge", 0.6951, 0.4988, 0.9963], ["Al", 0.3755, 0.3276, 0.5518], ["Al", 0.5294, 0.0848, 0.4843], ["N", 0.8334, 0.4057, 0.693], ["Al", 0.6983, 0.5692, 0.8195], ["N", 0.0315, 0.0467, 0.7611], ["Al", 0.913, 0.1161, 0.6338], ["Al", 0.9323, 0.1312, 0.7877], ["N", 0.4249, 0.3874, 0.8998], ["O", 0.986, 0.6234, 0.6896], ["N", 0.399, 0.2727, 0.825], ["Al", 0.0423, 0.2817, 0.8534], ["N", 0.1261, 0.1511, 0.832], ["N", 0.1871, 0.0963, 0.6935], ["N", 0.5989, 0.2316, 0.4669], ["N", 0.6087, 0.8965, 0.6699], ["Al", 0.808, 0.0345, 0.692], ["N", 0.269, 0.7414, 0.9178], ["Al", 0.3714, 0.1504, 0.6169], ["Al", 0.7243, 0.7566, 0.8657], ["Al", 0.447, 0.9329, 0.6691], ["Al", 0.503, 0.3592, 0.4774], ["N", 0.1211, 0.1318, 0.974], ["N", 0.9172, 0.2862, 0.9648], ["Al", 0.0243, 0.3746, 0.9316], ["Al", 0.5928, 0.7473, 0.6961], ["Al", 0.7999, 0.2347, 0.8548], ["Al", 0.2317, 0.6476, 0.4834], ["N", 0.4596, 0.0553, 0.7044], ["N", 0.3964, 0.5086, 0.6679], ["Al", 0.101, 0.83, 0.4784], ["Al", 0.5061, 0.6195, 0.8537], ["Al", 0.8932, 0.3519, 0.5798], ["N", 0.7139, 0.0627, 0.7303], ["N", 0.0325, 0.2329, 0.9036], ["Al", 0.4952, 0.2164, 0.7133], ["N", 0.5521, 0.5115, 0.4626], ["Al", 0.0074, 0.8998, 0.9139], ["Al", 0.6968, 0.5771, 0.4574], ["Al", 0.4732, 0.9366, 0.9504], ["N", 0.4412, 0.899, 0.8997], ["Al", 0.216, 0.2549, 0.6894], ["Al", 0.3072, 0.0446, 0.7256], ["Al", 0.5632, 0.4817, 0.6648], ["N", 0.223, 0.3594, 0.5314], ["N", 0.6779, 0.4682, 0.9436], ["Al", 0.4336, 0.2274, 0.9083], ["N", 0.7119, 0.4747, 0.773], ["N", 0.6083, 0.59, 0.5421], ["N", 0.9789, 0.5079, 0.5484], ["Al", 0.1117, 0.4357, 0.5615], ["N", 0.4511, 0.7837, 0.9684], ["Al", 0.5454, 0.0154, 0.5707], ["N", 0.0531, 0.0324, 0.6138], ["N", 0.4025, 0.9339, 0.5584], ["N", 0.0347, 0.7671, 0.9412], ["Al", 0.9708, 0.7217, 0.8496], ["Al", 0.9737, 0.8915, 0.63], ["Al", 0.5591, 0.469, 0.9056], ["N", 0.1431, 0.9862, 0.9018], ["N", 0.5311, 0.629, 0.9061], ["N", 0.7304, 0.8287, 0.5097], ["Al", 0.034, 0.023, 0.5619], ["N", 0.3034, 0.9471, 0.9631], ["Al", 0.6787, 0.7419, 0.5531], ["Al", 0.6553, 0.2532, 0.523], ["Al", 0.3384, 0.871, 0.5995], ["N", 0.0932, 0.9722, 0.4559], ["N", 0.4304, 0.7714, 0.6863], ["N", 0.1807, 0.2366, 0.4573], ["Al", 0.719, 0.4894, 0.7183], ["Al", 0.5736, 0.4475, 0.5701], ["N", 0.7553, 0.3678, 0.547], ["Al", 0.169, 0.999, 0.6523], ["Al", 0.3527, 0.5891, 0.79], ["Al", 0.3257, 0.4303, 0.6279], ["Al", 0.191, 0.5473, 0.8392], ["N", 0.8825, 0.8488, 0.4332], ["N", 0.5176, 0.339, 0.5287], ["Al", 0.5446, 0.8146, 0.7959], ["N", 0.1676, 0.469, 0.9396], ["Al", 0.7868, 0.3898, 0.6427], ["Al", 0.7483, 0.9589, 0.5396], ["N", 0.8321, 0.9699, 0.6432], ["N", 0.2139, 0.9265, 0.8172], ["N", 0.9775, 0.8758, 0.8591], ["N", 0.6945, 0.2425, 0.8155], ["N", 0.7036, 0.9228, 0.8693], ["Al", 0.4303, 0.7402, 0.9168], ["N", 0.148, 0.0794, 0.5308], ["N", 0.3649, 0.869, 0.4218], ["Al", 0.7, 0.1791, 0.7653], ["Al", 0.7718, 0.5335, 0.5348], ["Al", 0.0769, 0.7388, 0.6835], ["N", 0.2015, 0.6961, 0.6589], ["N", 0.3031, 0.1144, 0.7728], ["Al", 0.3567, 0.9776, 0.7956], ["Al", 0.4947, 0.6131, 0.5041], ["N", 0.8351, 0.6359, 0.8437], ["N", 0.2449, 0.8086, 0.4983], ["N", 0.5923, 0.4767, 0.8505], ["N", 0.1868, 0.6685, 0.9926], ["Al", 0.6123, 0.8296, 0.4747], ["N", 0.0688, 0.3454, 0.6806], ["Al", 0.5443, 0.1893, 0.8265], ["N", 0.8163, 0.6713, 0.5649], ["Al", 0.2858, 0.7788, 0.9696], ["N", 0.8258, 0.575, 0.4853], ["Al", 0.3733, 0.8878, 0.4733], ["N", 0.6347, 0.9936, 0.9508], ["Al", 0.9679, 0.4823, 0.6742], ["N", 0.6324, 0.0852, 0.5298], ["Al", 0.242, 0.7893, 0.7884], ["Al", 0.2773, 0.9066, 0.9096], ["N", 0.3249, 0.9815, 0.6356], ["N", 0.5414, 0.2304, 0.7641], ["Al", 0.1607, 0.0673, 0.7887], ["Al", 0.1732, 0.2207, 0.5551], ["N", 0.9028, 0.9461, 0.5537], ["Al", 0.8521, 0.9821, 0.8626], ["N", 0.295, 0.8986, 0.747], ["Al", 0.3216, 0.566, 0.568], ["Al", 0.4138, 0.8011, 0.7379], ["N", 0.503, 0.9658, 0.8142], ["N", 0.7511, 0.7524, 0.9176], ["Al", 0.4375, 0.4136, 0.847], ["N", 0.0695, 0.6125, 0.8688], ["Al", 0.3575, 0.7756, 0.5339], ["N", 0.3264, 0.1817, 0.5681], ["N", 0.5385, 0.1344, 0.8776], ["N", 0.8837, 0.11, 0.836], ["Al", 0.924, 0.5103, 0.8666], ["N", 0.3047, 0.7256, 0.5837], ["Al", 0.108, 0.9824, 0.8513], ["Al", 0.7444, 0.908, 0.9224], ["N", 0.2776, 0.214, 0.9018], ["Al", 0.3758, 0.255, 0.7729], ["N", 0.3617, 0.5552, 0.8417], ["N", 0.1929, 0.5126, 0.6], ["N", 0.6861, 0.7241, 0.4422], ["N", 0.5682, 0.3756, 0.7064], ["Al", 0.8396, 0.7581, 0.4779], ["N", 0.6144, 0.7099, 0.8286], ["N", 0.6459, 0.5997, 0.6887], ["N", 0.2704, 0.2801, 0.6386], ["Al", 0.5942, 0.9698, 0.721], ["N", 0.5216, 0.2087, 0.9511], ["N", 0.5645, 0.9655, 0.4525], ["Al", 0.9032, 0.1622, 0.9255], ["Al", 0.113, 0.3301, 0.6302], ["Al", 0.2569, 0.2377, 0.8484], ["N", 0.3422, 0.2861, 0.7195], ["N", 0.0167, 0.7463, 0.6002], ["N", 0.4797, 0.7742, 0.4971], ["Al", 0.5436, 0.9732, 0.8646], ["N", 0.3654, 0.3818, 0.4456], ["Al", 0.3148, 0.0512, 0.5376], ["N", 0.6512, 0.8901, 0.5799], ["N", 0.6315, 0.4008, 0.623], ["Al", 0.0459, 0.0373, 0.7109], ["Al", 0.6623, 0.6447, 0.9378], ["Al", 0.6495, 0.2386, 0.6138], ["N", 0.7655, 0.2298, 0.9069], ["Al", 0.6927, 0.9169, 0.6284], ["N", 0.3588, 0.0499, 0.4873], ["Al", 0.6342, 0.1432, 0.9203], ["Al", 0.4069, 0.4301, 0.715], ["N", 0.3403, 0.5952, 0.5175], ["N", 0.8598, 0.2492, 0.7592], ["N", 0.1693, 0.6999, 0.4361], ["Al", 0.8077, 0.3562, 0.7948], ["N", 0.1942, 0.6352, 0.7939], ["N", 0.9308, 0.1317, 0.6867], ["Al", 0.9817, 0.5756, 0.5014], ["Al", 0.2619, 0.3828, 0.904], ["Al", 0.919, 0.2763, 0.7097], ["Al", 0.9326, 0.7865, 0.5524], ["N", 0.6394, 0.644, 0.9899], ["N", 0.4256, 0.4707, 0.7645], ["N", 0.0532, 0.2929, 0.5832], ["N", 0.9884, 0.7427, 0.5033], ["N", 0.9123, 0.4654, 0.9142], ["Al", 0.1307, 0.6537, 0.9166], ["Al", 0.5677, 0.3968, 0.7637], ["Al", 0.1859, 0.0878, 0.4769], ["N", 0.4022, 0.7382, 0.7853], ["N", 0.9104, 0.47, 0.622], ["N", 0.9035, 0.3656, 0.838], ["Al", 0.1516, 0.138, 0.9206], ["Al", 0.3415, 0.6571, 0.6706], ["N", 0.179, 0.3854, 0.8558], ["Al", 0.205, 0.378, 0.4807], ["N", 0.4153, 0.4486, 0.5854], ["N", 0.0549, 0.8959, 0.6775], ["N", 0.1153, 0.5167, 0.4737], ["Al", 0.8023, 0.3717, 0.9326], ["N", 0.536, 0.1294, 0.6104], ["Al", 0.1646, 0.6754, 0.6105], ["N", 0.5766, 0.8282, 0.7435], ["N", 0.8821, 0.0013, 0.9193], ["N", 0.813, 0.2382, 0.6175], ["Al", 0.9294, 0.5987, 0.5918]]}, "definitions": "The barrier for holes is the channel's valence edge less the insulator's, and that for electrons is the insulator's conduction edge less the channel's. By our own rule, the glass's valence edge passes over one filled level for every 20 anions, which in oxides usually puts it 0.2 to 0.7 eV under the highest, and with nitrogen can put it further. Its conduction edge passes over up to as many empty levels that are spread over fewer than ten atoms.", "notes_on_the_results": {"caveats": ["The channel has next to no gap in this calculation, and any that the real one has would lower the barrier for electrons."], "why_null": "Most of this design's stacks have no gap, so charge can cross their interfaces and pin the line-up. The mean barriers are left null, as are those of each stack with no gap."}, "run_times": ["r²SCAN and HSE06 on the channel's crystal in our DFT code (8 atoms): 55 s on 16 vCPUs (Intel Xeon).", "melt, quench and vibrations of the glass with PET-MAD, 6 runs (142 atoms): 3,089 to 3,964 s each on 4 vCPUs (AMD EPYC).", "r²SCAN relaxation of the glass in our DFT code, 6 runs (142 atoms): 77 to 174 s each on 16 vCPUs (AMD EPYC, Intel Xeon).", "levels of the glass in our DFT code, once with HSE06 and twice with dielectric-dependent PBE0, 6 runs (142 atoms): 147 to 551 s each on 16 vCPUs (AMD EPYC, Intel Xeon).", "melt and quench of the insulator on the channel with PET-MAD, 10 runs (289 atoms): 606 to 1,936 s each on 16 vCPUs (AMD EPYC, Intel Xeon).", "r²SCAN relaxation of the stack in our DFT code, 10 runs (289 atoms): 290 to 806 s each on 16 vCPUs (AMD EPYC, Intel Xeon)."]}